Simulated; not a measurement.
{"formula": "InAlSe2", "space_group": "P-1", "property": "spin–orbit splittings at the band edges", "method": {"name": "r²SCAN with spin–orbit coupling", "program": "dft", "known_error": "In our tests on 11 semiconductors with no atom heavier than tellurium, r²SCAN's split-off energies were typically 5% under the measured ones (in Carrier and Wei, arXiv:cond-mat/0403409), while its gaps are usually too narrow, and its spin splittings have had only one test against measurement (Sakano et al., arXiv:1205.3005)."}, "notes": ["The bands, and so the gap, were made self-consistent with spin–orbit coupling, with no atom moved.", "The crystal has an inversion, which with time reversal keeps every level twofold, so no band's spins are split.", "Coordinates of k are in the reciprocal axes of the conventional cell."], "caution": "The crystal's structure or ground state is in some doubt; see the notes after the results.", "values": {"r²SCAN_gap_without_the_coupling_eV": 0.86, "r²SCAN_gap_with_the_coupling_eV": 0.84, "valence_top_at": "zone-boundary point k = (0.5, −0.5, 0)", "conduction_bottom_at": "zone-boundary point k = (0.5, −0.5, 0.5)", "valence_spin_splitting_meV": 0, "valence_spin_splitting_coefficient_α_eV_Å": 0, "conduction_spin_splitting_meV": 0, "conduction_spin_splitting_coefficient_α_eV_Å": 0}, "structure": {"cell": {"a": 6.158, "b": 6.362, "c": 6.974, "alpha": 104.51, "beta": 102.56, "gamma": 118.32}, "sites": [["In", "2i", 0.2139, 0.1929, 0.4006], ["Al", "2i", 0.2534, 0.5153, 0.0002], ["Se", "2i", 0.1461, 0.6483, 0.2987], ["Se", "2i", 0.3254, 0.1712, 0.9962]], "relaxed_in": "r²SCAN+rVV10", "starting_structure": "a calculated one from the Alexandria database"}, "ground_state": {"method": "r²SCAN+rVV10", "program": "dft", "energy_above_hull_meV_per_atom": 62, "magnetic_order": "none"}, "notes_on_the_results": {"notes": ["Without the coupling, neither edge is a threefold level that lies clear of the other bands, so no split-off energy is given.", "The remaining notes are on the crystal's structure and ground state.", "The crystal's relaxation began in space group P1 with 8 atoms in the primitive cell, and ended within 0.03 Å of the higher symmetry of space group P-1.", "The crystal lies 62 meV per atom above another structure of this formula, one from OQMD in space group I4/mcm.", "At its size, the gap in r²SCAN+rVV10 is typically 20 to 40% too narrow, by our tests, and can be under half the real one."]}, "run_times": {"this_property": ["r²SCAN single point (8 atoms, 4×4×4 k-mesh): 19 s on 4 vCPUs (Intel Xeon).", "r²SCAN single point (8 atoms, 6×6×6 k-mesh): 10 s on 16 vCPUs (Intel Xeon).", "r²SCAN single point with band energies, 2 runs (8 atoms, 5×5×5 k-mesh): 11 s (bands at 73 k-points) and 21 s (bands at 373 k-points) on 16 vCPUs (Intel Xeon).", "r²SCAN single point with band energies, 2 runs (8 atoms, 5×5×5 k-mesh): 29 s (bands at 15 k-points) and 33 s (bands at 30 k-points) on 4 vCPUs (Intel Xeon).", "r²SCAN+SOC single point with band energies (8 atoms, 100 k-points, with a search for the band edges over many further k-points): 38 s on 16 vCPUs (Intel Xeon).", "Together these used 27 vCPU-minutes."]}}